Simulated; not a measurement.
{"title": "On fluorinated α-Al₂O₃(0001), with 10.2 F per nm², one Al atom takes 2 N₂H₄", "sort": "ligand addition", "process": "A model of a step in thermal atomic layer etching. Materials and reagents are varied systematically, so this pair needn't be a known or workable etch.", "surface": "fluorinated α-Al₂O₃(0001), with 10.2 F per nm². The reacting atom is one of the top Al atoms, chosen for its bonds to F. As prepared it has 2 O and 2 F as neighbours, of which 1 F is terminal. But the starting surface here is a rebuilt form that a search found, 0.97 eV below the prepared one in r²SCAN+rVV10, in which the Al atom has moved 5.5 Å and has 3 F and 3 O as neighbours.", "notation": "Each energy is that of its equation's right side less the left, so it's negative where energy is released. What isn't in square brackets is a gas.", "series": [{"series": "On fluorides and fluorinated surfaces, a metal atom takes 2 N₂H₄", "what_changes": "the surface", "here": "fluorinated α-Al₂O₃(0001), with 10.2 F per nm²"}, {"series": "On fluorinated α-Al₂O₃(0001), with 10.2 F per nm², one Al atom takes 2 of a neutral base", "what_changes": "the ligand", "here": "N₂H₄"}, {"series": "On fluorinated α-Al₂O₃(0001), with 10.2 F per nm², one Al atom takes one N₂H₄ after another", "what_changes": "their number", "here": 2}], "method": {"slab": "The slab was cut from the bulk crystal, with 4 Al–O₃–Al layers, of which the lowest is held. Some of the top layer's O were each exchanged for two F, at places that were sought with the learned potential PET-MAD and ranked in r²SCAN+rVV10. Its back has the same ending, which is held too. For this record DFT relaxed all but the 42 held atoms of the slab's 154 (Al₅₆O₇₀F₂₈), in a periodic cell of 12.58 by 12.58 Å at 120° (1.37 nm²) that is 30 Å high.", "dft": "Plane-wave PAW DFT in our DFT code, with a cutoff of 570 eV (around which the plane waves fade out), the Γ point alone, Gaussian smearing of 0.02 eV and a dipole correction. Each gas is one molecule in a box, at the same cutoff. Structures were converged on r²SCAN+rVV10's own forces, to 0.03 eV/Å unless a doubt says otherwise, by our optimiser, in which a learned potential only chooses the next point. Each energy is then a single point with a search for lower electronic states, magnetic ones included. The values in HSE06-D3(BJ), rev-vdW-DF2, RPBE and ωB97M-V are such single points on r²SCAN+rVV10's structures, and not those methods' own minima or saddles. RPBE has no dispersion term, so can put a state that dispersion binds, as it does a large adsorbed molecule, far too high.", "search": "Each changed surface was searched with the potential PET-MAD-S 1.6, learned from r²SCAN without spin, with D3(BJ) added, in 432 to 672 relaxations from random starts, short hot dynamics, ligands placed anew and hops of anions. Only forms in which every ligand is whole and bonded to the reacting atom, and no other metal atom has moved by over 1.6 Å, were counted. Those counts include a deeper search, from new starts and with more moves of anions, for the starting surface, the surface with 1 N₂H₄ on its Al atom, the surface with 2 N₂H₄ on its Al atom and the surface without its Al atom and 3 F. The prepared surface stays the start unless DFT puts another form over 0.1 eV lower. A further search began from a form of the state before that DFT had relaxed. The vacancy was also searched without the limit on moves, which found nothing over 0.1 eV below the given form. More starts were then made from these states' forms and their relatives' (with other ligands, or more or fewer, on this slab or a like one), and most were first relaxed and ranked with a second learned potential. Such a start led DFT to the given form of [the starting surface] and [the surface without its Al atom and 3 F]. This record's counts and times leave out that ranking, and the starts that weren't kept. Molecules' shapes and spins were searched with the learned potential OrbMol-v2. DFT relaxed the lowest one or few of each, and its own lowest is given. A lower form may exist."}, "known_errors": ["This sort of step hasn't been checked against measurements on surfaces.", "A search with twice the effort and another seed led DFT to a form of one of the changed surfaces over 0.1 eV lower in 11 of 46 repeated cases (by up to 1.33 eV). Those repeats were made without any deeper search. On halides, slabs with 1.5 to 2.1 times the atoms changed 12 cases' energies by 0.076 eV on average (2.1% of their mean size), and by at most 0.22. VASP, on the same structures and where it found the same total moments, changed 26 cases' energies by 0.035 eV on average (1.3% of their mean size), and by at most 0.18. A finer k-mesh changed 24 cases' energies by 0.007 eV on average (0.2% of their mean size), and by at most 0.08.", "With two or more ligands on the atom, one search alone can miss a far lower form. ", "Molecules and crystals passed our check of the changes between like cases, against measured or tabulated enthalpies, which include the vibrations that these energies lack. r²SCAN+rVV10's mean errors, with their shares of the enthalpies' mean size, were 0.17 eV (5%) for 19 sublimations of halides, 0.10 eV (9%) for 13 gaseous dimers and adducts, 0.31 eV (33%) for 9 gas reactions that each exchange two to four F for Cl (half of it from InF₃ alone) and 0.33 eV (35%) for 4 reactions that form gaseous acetylacetonates. In the first two groups its values mostly lie above the enthalpies. On r²SCAN+rVV10's structures the four shares were 4, 8, 50 and 52% in HSE06-D3(BJ); 11, 10, 39 and 46% in rev-vdW-DF2; 43, 42, 41 and 53% in RPBE; 4, 5, 35 and 24% in ωB97M-V.", "Energies are electronic ones, extrapolated to no smearing, with no zero-point, thermal or entropy terms and no spin–orbit coupling. They hold for this slab and coverage, and the slab's size wasn't varied for this case.", "These are differences between minima. No barrier was calculated, nor any decomposition of the ligands, and each gas is the one written molecule, though some would condense or form larger ones."], "values": [{"quantity": "energy to take up the last ligand", "definition": "[the surface with 1 N₂H₄ on its Al atom] + N₂H₄ → [the surface with 2 N₂H₄ on its Al atom]", "eV": {"r²SCAN+rVV10": -1.59, "HSE06-D3(BJ)": -1.48, "rev-vdW-DF2": -1.45, "RPBE": -0.66, "ωB97M-V": -1.55}, "agreement": "The 4 methods with dispersion agree on the sign, and span 0.14 eV, or 9% of r²SCAN+rVV10's value. RPBE, without dispersion, has the same sign as r²SCAN+rVV10."}, {"quantity": "energy for the atom to leave with its ligands", "definition": "[the surface with 2 N₂H₄ on its Al atom] → [the surface without its Al atom and 3 F] + AlF₃(N₂H₄)₂", "eV": {"r²SCAN+rVV10": 5.53, "HSE06-D3(BJ)": 5.43, "rev-vdW-DF2": 4.97, "RPBE": 3.05, "ωB97M-V": 5.43}, "agreement": "The 4 methods with dispersion agree on the sign, and span 0.56 eV, or 10% of r²SCAN+rVV10's value. RPBE, without dispersion, has the same sign as r²SCAN+rVV10."}, {"quantity": "energy for the atom to leave as its plain halide", "definition": "[the starting surface] → [the surface without its Al atom and 3 F] + AlF₃", "eV": {"r²SCAN+rVV10": 4.46, "HSE06-D3(BJ)": 4.29, "rev-vdW-DF2": 3.89, "RPBE": 2.86, "ωB97M-V": 4.3}, "agreement": "The 4 methods with dispersion agree on the sign, and span 0.57 eV, or 13% of r²SCAN+rVV10's value. RPBE, without dispersion, has the same sign as r²SCAN+rVV10."}, {"quantity": "energy of the whole removal from this site", "definition": "[the starting surface] + 2 N₂H₄ → [the surface without its Al atom and 3 F] + AlF₃(N₂H₄)₂", "eV": {"r²SCAN+rVV10": 1.42, "HSE06-D3(BJ)": 1.47, "rev-vdW-DF2": 1.2, "RPBE": 0.75, "ωB97M-V": 1.45}, "agreement": "The 4 methods with dispersion agree on the sign, and span 0.27 eV, or 19% of r²SCAN+rVV10's value. RPBE, without dispersion, has the same sign as r²SCAN+rVV10."}], "notes": ["With 1 N₂H₄, 1 of the surface's own F has gone to a new site, and that state's energy includes this, on which the methods can differ much.", "In the search for the surface with 2 N₂H₄ on its Al atom, the learned potential met a form 0.30 eV below its own lowest, in which a ligand was no longer bonded to the reacting atom, and which DFT didn't calculate. That form was passed over, so the state may be metastable.", "With 2 N₂H₄, 1 of the surface's own F has gone to a new site, and that state's energy includes this, on which the methods can differ much."], "states": {"about": "All of these are r²SCAN+rVV10's, unless a key names another method. An atom's number is its place in the cell, and a bonded neighbour is any atom within about 1.3 times the sum of the covalent radii. A slab's gap and edges are those of the whole thin slab at its k-points, surface states and underside included, so they aren't the material's own. Where a molecule has no bound empty level, its LUMO is a state of its box. The dipole is the whole cell's, and is positive where its positive end is on top. Numbers differ from state to state. Positions are those of the reacting atom, its ligands and their bonded neighbours, or of the atoms around a vacancy, with the vacuum along +z.", "each": [{"state": "the starting surface", "formula": "Al₅₆O₇₀F₂₈", "other_starts_relaxed_by_dft_lie_higher_by_eV": [0.2, 0.27, 0.4, 0.97], "bonded_neighbours_Å": {"Al144": "F136 1.73, F149 1.85, F150 1.91, O127 1.89, O125 1.92, O121 1.93"}, "bonds_that_tie_it_to_the_surface_Å": {"Al144": [1.73, 1.85, 1.89, 1.91, 1.92, 1.93]}, "bader_charges_e": {"Al144": 2.62}, "gap_eV": {"r²SCAN+rVV10": 5.84, "HSE06-D3(BJ)": 6.89}, "band_edges_from_the_vacuum_eV": {"r²SCAN+rVV10": {"highest_filled": -8.89, "lowest_empty": -3.05}, "HSE06-D3(BJ)": {"highest_filled": -9.8, "lowest_empty": -2.9}}, "dipole_e_Å": 0.89, "positions_Å": "O121 10.51 3.51 14.92; O125 9.64 1.13 14.73; O127 12.09 1.51 14.76; F136 9.49 2.67 16.96; Al144 10.77 1.96 16.04; F149 10.54 0.27 16.77; F150 12.40 2.51 16.88"}, {"state": "the surface with 1 N₂H₄ on its Al atom", "formula": "Al₅₆N₂H₄O₇₀F₂₈", "other_starts_relaxed_by_dft_lie_higher_by_eV": [0.29, 0.43, 0.5, 1.62, 1.72, 1.91, 1.92], "bonded_neighbours_Å": {"Al144": "F153 1.76, F152 1.91, O127 1.83, O125 1.90, O121 1.93, N155 2.03"}, "bonds_that_tie_it_to_the_surface_Å": {"Al144": [1.76, 1.83, 1.9, 1.91, 1.93]}, "ligands'_bonds_to_metal_atoms_Å": ["N₂H₄: N155–Al144 2.03, N156–Al145 2.09"], "rise_from_its_starting_place_Å": 0.0, "bader_charges_e": {"Al144": 2.6, "N155": -0.9, "sum over the ligands": 0.06}, "gap_eV": {"r²SCAN+rVV10": 6.23, "HSE06-D3(BJ)": 7.2}, "dipole_e_Å": 1.6}, {"state": "the surface with 2 N₂H₄ on its Al atom", "formula": "Al₅₆N₄H₈O₇₀F₂₈", "other_starts_relaxed_by_dft_lie_higher_by_eV": [0.0, 0.23, 0.38, 1.64, 1.73, 1.97, 1.98], "bonded_neighbours_Å": {"Al144": "F153 1.77, O127 1.84, O121 1.87, O125 2.14, N155 2.03, N161 2.06"}, "bonds_that_tie_it_to_the_surface_Å": {"Al144": [1.77, 1.84, 1.87, 2.14]}, "ligands'_bonds_to_metal_atoms_Å": ["N₂H₄: N155–Al144 2.03, N156–Al145 2.11", "N₂H₄: N161–Al144 2.06"], "rise_from_its_starting_place_Å": 0.08, "bader_charges_e": {"Al144": 2.58, "N155": -0.95, "N161": -0.93, "sum over the ligands": 0.09}, "gap_eV": {"r²SCAN+rVV10": 6.39, "HSE06-D3(BJ)": 7.38}, "band_edges_from_the_vacuum_eV": {"r²SCAN+rVV10": {"highest_filled": -7.6, "lowest_empty": -1.21}, "HSE06-D3(BJ)": {"highest_filled": -8.48, "lowest_empty": -1.1}}, "dipole_e_Å": 1.97, "positions_Å": "O121 10.49 3.53 14.82; O125 9.70 1.13 14.82; O127 12.22 1.53 14.98; Al144 10.97 2.26 16.11; Al145 13.85 1.27 15.85; F153 9.41 2.62 16.87; N155 11.60 1.08 17.63; N156 12.67 0.18 17.23; H157 10.84 0.53 18.02; H158 11.95 1.74 18.34; H159 12.22 -0.62 16.79; H160 13.15 -0.19 18.05; N161 11.82 3.81 17.16; N162 11.47 3.74 18.57; H163 12.84 3.73 17.11; H164 11.56 4.73 16.80; H165 11.94 4.51 19.05; H166 10.48 3.94 18.61"}, {"state": "N₂H₄", "formula": "N₂H₄", "other_starts_relaxed_by_dft_lie_higher_by_eV": [0.12], "bader_charges_e": {"N1": -0.69}}, {"state": "the surface without its Al atom and 3 F", "formula": "Al₅₅O₇₀F₂₅", "other_starts_relaxed_by_dft_lie_higher_by_eV": [0.55, 0.56, 0.66, 0.76, 0.76, 0.93], "bonded_neighbours_Å": {"O125": "Al143 1.69, Al119 1.81, Al106 1.92", "O127": "Al144 1.74, Al113 1.78, Al106 1.87", "O121": "Al141 1.74, Al117 1.78, Al106 1.86", "Al141": "F147 1.64, F134 1.88, O133 1.74, O121 1.74", "Al143": "O125 1.69, O120 1.70, O129 1.71", "F148": "Al144 1.64", "Al119": "O133 1.77, O125 1.81, O88 1.90, O101 1.94, O98 2.00, F136 1.81", "F136": "Al119 1.81, Al110 1.83"}, "gap_eV": {"r²SCAN+rVV10": 5.66, "HSE06-D3(BJ)": 6.65}, "dipole_e_Å": 0.97, "positions_Å": "Al119 8.04 1.61 13.92; O121 10.47 3.60 14.77; O125 9.54 1.13 14.81; O127 12.18 1.55 14.78; F136 6.96 0.37 14.67; Al141 8.96 3.99 15.53; Al143 9.84 -0.53 15.00; F148 13.44 2.67 17.14"}, {"state": "AlF₃(N₂H₄)₂", "formula": "AlN₄H₈F₃", "bonded_neighbours_Å": {"Al1": "F4 1.69, F3 1.69, F2 1.70, N5 2.03, N11 2.06"}, "bader_charges_e": {"Al1": 2.6, "F2": -0.89, "F3": -0.89, "F4": -0.89, "N5": -0.84, "N11": -0.83}, "homo_lumo_gap_eV": {"r²SCAN+rVV10": 5.85, "HSE06-D3(BJ)": 6.43}, "positions_Å": "Al1 8.06 10.10 8.36; F2 8.03 9.86 6.67; F3 6.67 10.59 9.19; F4 9.51 9.86 9.19; N5 8.60 12.03 8.04; N6 9.88 12.17 7.32; H7 8.70 12.56 8.90; H8 7.92 12.56 7.49; H9 10.51 11.59 7.88; H10 9.73 11.62 6.48; N11 7.49 8.14 8.64; N12 7.96 7.23 7.63; H13 6.47 8.15 8.73; H14 7.87 7.83 9.53; H15 7.96 7.76 6.76; H16 7.30 6.46 7.53"}, {"state": "AlF₃", "formula": "AlF₃", "bonded_neighbours_Å": {"Al1": "F4 1.63, F3 1.63, F2 1.63"}, "bader_charges_e": {"Al1": 2.6, "F4": -0.87}}]}, "run_times": ["r²SCAN+rVV10 relaxation in our DFT code, with the learned potential PET-MAD choosing the steps, 36 runs (150 to 166 atoms): 55 to 509 s each on 16 vCPUs (AMD EPYC, AMD EPYC 9755, Intel Xeon, Intel Xeon 6975P-C).", "r²SCAN+rVV10 single point in our DFT code, with a search for lower electronic states, 35 runs (150 to 166 atoms): 54 to 229 s each on 16 vCPUs (AMD EPYC, AMD EPYC 9755, Intel Xeon, Intel Xeon 6975P-C).", "search for low forms with the learned potential PET-MAD and D3(BJ), 12 runs (150 to 166 atoms): 903 to 7,473 s each on 16 vCPUs (AMD EPYC, Intel Xeon).", "search for low forms with the learned potential PET-MAD and D3(BJ), 2 runs (154 atoms): 2,964 to 3,187 s each on 32 vCPUs (AMD EPYC, Intel Xeon).", "rev-vdW-DF2 single point in our DFT code, with a search for lower electronic states, 5 runs (150 to 166 atoms): 93 to 110 s each on 16 vCPUs (AMD EPYC 9755).", "RPBE single point in our DFT code, with a search for lower electronic states, 5 runs (150 to 166 atoms): 62 to 107 s each on 16 vCPUs (AMD EPYC 9755, Intel Xeon).", "HSE06-D3(BJ) single point in our DFT code, with a search for lower electronic states, 4 runs (150 to 166 atoms): 13 to 21 s each on one H100.", "ωB97M-V single point in our DFT code, with a search for lower electronic states, 4 runs (150 to 166 atoms): 32 to 36 s each on one H100.", "HSE06-D3(BJ) single point in our DFT code, with a search for lower electronic states (160 atoms): 294 s on 16 vCPUs (AMD EPYC).", "ωB97M-V single point in our DFT code, with a search for lower electronic states (160 atoms): 891 s on 16 vCPUs (Intel Xeon).", "search for a molecule's low forms with the learned potential OrbMol-v2, 3 runs (4 to 16 atoms): 19 to 56 s each on 8 vCPUs (AMD EPYC, Intel Xeon).", "r²SCAN+rVV10 relaxation of a molecule in our DFT code, with the learned potential OrbMol-v2 choosing the steps, 4 runs (4 to 16 atoms): 13 to 45 s each on 16 vCPUs (AMD EPYC).", "r²SCAN+rVV10 single point of a molecule in our DFT code, with a search for lower electronic states, 4 runs (4 to 16 atoms): 27 to 52 s each on 8 vCPUs (AMD EPYC).", "rev-vdW-DF2 single point of a molecule in our DFT code, with a search for lower electronic states, 3 runs (4 to 16 atoms): 18 to 68 s each on 8 vCPUs (AMD EPYC, Intel Xeon).", "RPBE single point of a molecule in our DFT code, with a search for lower electronic states, 3 runs (4 to 16 atoms): 10 to 28 s each on 8 vCPUs (AMD EPYC).", "HSE06-D3(BJ) single point of a molecule in our DFT code, with a search for lower electronic states, 2 runs (4 to 6 atoms): 20 to 21 s each on 8 vCPUs (AMD EPYC).", "ωB97M-V single point of a molecule in our DFT code, with a search for lower electronic states, 2 runs (4 to 6 atoms): 63 to 74 s each on 8 vCPUs (AMD EPYC).", "HSE06-D3(BJ) single point of a molecule in our DFT code, with a search for lower electronic states (16 atoms): 10 s on one H100.", "ωB97M-V single point of a molecule in our DFT code, with a search for lower electronic states (16 atoms): 17 s on one H100."]}